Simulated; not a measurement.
{"series": "the passivants of one N vacancy (at N124, a vacancy of N) in a stack of HfO₂ on GaN(0001), by the passivant", "what_changes": "the passivant", "about": "These values are gathered from the members' own records, and the series may have further members that aren't given here. A pair of members is compared in the methods that have both. The methods disagree on it if two put it in opposite orders, each by more than any stated margin, and it's otherwise too close to tell if one is within that margin. Signs are counted likewise. A percentage is null where the mean size is within the margin. Agreement between methods doesn't show that they're right.", "quantities": [{"quantity": "the binding energy against the free atoms or radicals, in eV, with the Fermi level at mid-gap in GaN", "methods_and_checks": ["Plane-wave PAW DFT, with waves that fade out about a cutoff of 510 eV and end at 561, the one k-point (¼, ¼, ¼) and 0.01 eV of Gaussian smearing. The meta-GGA r²SCAN and the screened hybrid HSE06 each relaxed all the atoms, at a fixed lattice. The learned potential PET-MAD proposed the forms. Each defect is in its lowest held charge, and a group such as OH is whole unless a note says otherwise. A layer's band edges are calculated apart, in the same functional on a k-mesh, and lined up by the potential at its inner atoms. They are the bulk material's, and lack a thin layer's confinement, though a monolayer's are those of the lone sheet. A crystal's have r²SCAN's shift from spin–orbit coupling, which nothing else has, and a glass's lie in the tails of its bands. Against 10 measured activation energies of H₂'s reaction with dangling bonds and of the H's loss, with zero-point terms, HSE06 was 0.35 eV off on average (16% of their size). That missed our marks, but beat predicting no change between like cases. The others' mean misses were: HISS 0.36 eV (17%), r²SCAN 0.39 eV (18%). At the Si and Ge of a channel, its barriers counted from H₂ in the gas were on average 0.33 eV too low (21%), and its energies to free an H atom 0.48 eV too high (18%). Some of the measured barriers count from H₂ dissolved in the oxide, which could move that first error by 0.1 eV (6%) either way. Those are all in Si, SiGe, SiC or SiO₂, and no other material's, passivant's or step's energy was checked. r²SCAN's anharmonic X–H stretches were on average 2.6% from 12 measured ones, some of them on free surfaces. That failed our check, as it did no better between like cases than predicting no change. Against 10 measured levels of dangling bonds at Si and SiC under SiO₂, HSE06 was 0.58 eV off on average (28% of the gap). That failed our check, as it did no better between like cases than predicting no change. On Si its +1/0 levels were on average 0.31 eV too low (28%), and its 0/−1 levels 0.13 eV too high (12%). On SiC those of a C adatom over a second-layer C, which may not be the measured centre, were 2.01 eV too high (62%). On the hollow site, which was tried afterwards, its +1/0 level was 0.43 eV too low (13%), and its 0/−1 level 0.92 eV too high (28%). Against 46 measured levels of main-group defects in bulk crystals, placed in the middle of such stacks' channels, HSE06 gave a value for 43, and was 0.13 eV off on average (7% of the gap). That missed our marks, but beat predicting no change between like cases. Against 24 measured levels of transition metals placed likewise, HSE06 was 0.18 eV off on average (13% of the gap). That passed our check. Against 9 measured levels in insulators, which are less surely assigned, HSE06 gave a value for 7, and was 0.54 eV off on average (8% of the insulator's calculated gap), mostly too low. That missed our marks, but beat predicting no change between like cases. Against 36 measured valence offsets at insulators, HSE06 was 0.73 eV off on average (36% of their size), mostly too low. That missed our marks, but beat predicting no change between like cases. HSE06's isotropic hyperfine couplings were a median of 22% from 9 measured ones. That missed our marks, but beat predicting no change between like cases. For HfO₂ on GaN(0001), the HSE06 barrier for holes from GaN into amorphous HfO₂, at its (0001) face, is 0.45 eV (75%) over the median of 5 laboratories' measurements, which span 1.1 eV. For HfO₂ on GaN(0001), the HSE06 barrier for holes from GaN into amorphous HfO₂, at its (000-1) face, is 0.71 eV (51%) under one laboratory's measurement."]}, {"quantity": "the energy that passivation takes up, in eV, with atoms exchanged with their elements and the Fermi level at mid-gap in GaN", "methods_and_checks": ["Plane-wave PAW DFT, with waves that fade out about a cutoff of 510 eV and end at 561, the one k-point (¼, ¼, ¼) and 0.01 eV of Gaussian smearing. The meta-GGA r²SCAN and the screened hybrid HSE06 each relaxed all the atoms, at a fixed lattice. The learned potential PET-MAD proposed the forms. Each defect is in its lowest held charge, and a group such as OH is whole unless a note says otherwise. A layer's band edges are calculated apart, in the same functional on a k-mesh, and lined up by the potential at its inner atoms. They are the bulk material's, and lack a thin layer's confinement, though a monolayer's are those of the lone sheet. A crystal's have r²SCAN's shift from spin–orbit coupling, which nothing else has, and a glass's lie in the tails of its bands. Against 10 measured activation energies of H₂'s reaction with dangling bonds and of the H's loss, with zero-point terms, HSE06 was 0.35 eV off on average (16% of their size). That missed our marks, but beat predicting no change between like cases. The others' mean misses were: HISS 0.36 eV (17%), r²SCAN 0.39 eV (18%). At the Si and Ge of a channel, its barriers counted from H₂ in the gas were on average 0.33 eV too low (21%), and its energies to free an H atom 0.48 eV too high (18%). Some of the measured barriers count from H₂ dissolved in the oxide, which could move that first error by 0.1 eV (6%) either way. Those are all in Si, SiGe, SiC or SiO₂, and no other material's, passivant's or step's energy was checked. r²SCAN's anharmonic X–H stretches were on average 2.6% from 12 measured ones, some of them on free surfaces. That failed our check, as it did no better between like cases than predicting no change. Against 10 measured levels of dangling bonds at Si and SiC under SiO₂, HSE06 was 0.58 eV off on average (28% of the gap). That failed our check, as it did no better between like cases than predicting no change. On Si its +1/0 levels were on average 0.31 eV too low (28%), and its 0/−1 levels 0.13 eV too high (12%). On SiC those of a C adatom over a second-layer C, which may not be the measured centre, were 2.01 eV too high (62%). On the hollow site, which was tried afterwards, its +1/0 level was 0.43 eV too low (13%), and its 0/−1 level 0.92 eV too high (28%). Against 46 measured levels of main-group defects in bulk crystals, placed in the middle of such stacks' channels, HSE06 gave a value for 43, and was 0.13 eV off on average (7% of the gap). That missed our marks, but beat predicting no change between like cases. Against 24 measured levels of transition metals placed likewise, HSE06 was 0.18 eV off on average (13% of the gap). That passed our check. Against 9 measured levels in insulators, which are less surely assigned, HSE06 gave a value for 7, and was 0.54 eV off on average (8% of the insulator's calculated gap), mostly too low. That missed our marks, but beat predicting no change between like cases. Against 36 measured valence offsets at insulators, HSE06 was 0.73 eV off on average (36% of their size), mostly too low. That missed our marks, but beat predicting no change between like cases. HSE06's isotropic hyperfine couplings were a median of 22% from 9 measured ones. That missed our marks, but beat predicting no change between like cases. For HfO₂ on GaN(0001), the HSE06 barrier for holes from GaN into amorphous HfO₂, at its (0001) face, is 0.45 eV (75%) over the median of 5 laboratories' measurements, which span 1.1 eV. For HfO₂ on GaN(0001), the HSE06 barrier for holes from GaN into amorphous HfO₂, at its (000-1) face, is 0.71 eV (51%) under one laboratory's measurement."]}, {"quantity": "the level +1/0 with the passivant, in eV over the valence edge of GaN", "methods_and_checks": ["Plane-wave PAW DFT, with waves that fade out about a cutoff of 510 eV and end at 561, the one k-point (¼, ¼, ¼) and 0.01 eV of Gaussian smearing. The meta-GGA r²SCAN and the screened hybrid HSE06 each relaxed all the atoms, at a fixed lattice. The learned potential PET-MAD proposed the forms. Each defect is in its lowest held charge, and a group such as OH is whole unless a note says otherwise. A layer's band edges are calculated apart, in the same functional on a k-mesh, and lined up by the potential at its inner atoms. They are the bulk material's, and lack a thin layer's confinement, though a monolayer's are those of the lone sheet. A crystal's have r²SCAN's shift from spin–orbit coupling, which nothing else has, and a glass's lie in the tails of its bands. Against 10 measured activation energies of H₂'s reaction with dangling bonds and of the H's loss, with zero-point terms, HSE06 was 0.35 eV off on average (16% of their size). That missed our marks, but beat predicting no change between like cases. The others' mean misses were: HISS 0.36 eV (17%), r²SCAN 0.39 eV (18%). At the Si and Ge of a channel, its barriers counted from H₂ in the gas were on average 0.33 eV too low (21%), and its energies to free an H atom 0.48 eV too high (18%). Some of the measured barriers count from H₂ dissolved in the oxide, which could move that first error by 0.1 eV (6%) either way. Those are all in Si, SiGe, SiC or SiO₂, and no other material's, passivant's or step's energy was checked. r²SCAN's anharmonic X–H stretches were on average 2.6% from 12 measured ones, some of them on free surfaces. That failed our check, as it did no better between like cases than predicting no change. Against 10 measured levels of dangling bonds at Si and SiC under SiO₂, HSE06 was 0.58 eV off on average (28% of the gap). That failed our check, as it did no better between like cases than predicting no change. On Si its +1/0 levels were on average 0.31 eV too low (28%), and its 0/−1 levels 0.13 eV too high (12%). On SiC those of a C adatom over a second-layer C, which may not be the measured centre, were 2.01 eV too high (62%). On the hollow site, which was tried afterwards, its +1/0 level was 0.43 eV too low (13%), and its 0/−1 level 0.92 eV too high (28%). Against 46 measured levels of main-group defects in bulk crystals, placed in the middle of such stacks' channels, HSE06 gave a value for 43, and was 0.13 eV off on average (7% of the gap). That missed our marks, but beat predicting no change between like cases. Against 24 measured levels of transition metals placed likewise, HSE06 was 0.18 eV off on average (13% of the gap). That passed our check. Against 9 measured levels in insulators, which are less surely assigned, HSE06 gave a value for 7, and was 0.54 eV off on average (8% of the insulator's calculated gap), mostly too low. That missed our marks, but beat predicting no change between like cases. Against 36 measured valence offsets at insulators, HSE06 was 0.73 eV off on average (36% of their size), mostly too low. That missed our marks, but beat predicting no change between like cases. HSE06's isotropic hyperfine couplings were a median of 22% from 9 measured ones. That missed our marks, but beat predicting no change between like cases. For HfO₂ on GaN(0001), the HSE06 barrier for holes from GaN into amorphous HfO₂, at its (0001) face, is 0.45 eV (75%) over the median of 5 laboratories' measurements, which span 1.1 eV. For HfO₂ on GaN(0001), the HSE06 barrier for holes from GaN into amorphous HfO₂, at its (000-1) face, is 0.71 eV (51%) under one laboratory's measurement."]}, {"quantity": "the level +1/−1 with the passivant, in eV over the valence edge of GaN", "methods_and_checks": ["Plane-wave PAW DFT, with waves that fade out about a cutoff of 510 eV and end at 561, the one k-point (¼, ¼, ¼) and 0.01 eV of Gaussian smearing. The meta-GGA r²SCAN and the screened hybrid HSE06 each relaxed all the atoms, at a fixed lattice. The learned potential PET-MAD proposed the forms. Each defect is in its lowest held charge, and a group such as OH is whole unless a note says otherwise. A layer's band edges are calculated apart, in the same functional on a k-mesh, and lined up by the potential at its inner atoms. They are the bulk material's, and lack a thin layer's confinement, though a monolayer's are those of the lone sheet. A crystal's have r²SCAN's shift from spin–orbit coupling, which nothing else has, and a glass's lie in the tails of its bands. Against 10 measured activation energies of H₂'s reaction with dangling bonds and of the H's loss, with zero-point terms, HSE06 was 0.35 eV off on average (16% of their size). That missed our marks, but beat predicting no change between like cases. The others' mean misses were: HISS 0.36 eV (17%), r²SCAN 0.39 eV (18%). At the Si and Ge of a channel, its barriers counted from H₂ in the gas were on average 0.33 eV too low (21%), and its energies to free an H atom 0.48 eV too high (18%). Some of the measured barriers count from H₂ dissolved in the oxide, which could move that first error by 0.1 eV (6%) either way. Those are all in Si, SiGe, SiC or SiO₂, and no other material's, passivant's or step's energy was checked. r²SCAN's anharmonic X–H stretches were on average 2.6% from 12 measured ones, some of them on free surfaces. That failed our check, as it did no better between like cases than predicting no change. Against 10 measured levels of dangling bonds at Si and SiC under SiO₂, HSE06 was 0.58 eV off on average (28% of the gap). That failed our check, as it did no better between like cases than predicting no change. On Si its +1/0 levels were on average 0.31 eV too low (28%), and its 0/−1 levels 0.13 eV too high (12%). On SiC those of a C adatom over a second-layer C, which may not be the measured centre, were 2.01 eV too high (62%). On the hollow site, which was tried afterwards, its +1/0 level was 0.43 eV too low (13%), and its 0/−1 level 0.92 eV too high (28%). Against 46 measured levels of main-group defects in bulk crystals, placed in the middle of such stacks' channels, HSE06 gave a value for 43, and was 0.13 eV off on average (7% of the gap). That missed our marks, but beat predicting no change between like cases. Against 24 measured levels of transition metals placed likewise, HSE06 was 0.18 eV off on average (13% of the gap). That passed our check. Against 9 measured levels in insulators, which are less surely assigned, HSE06 gave a value for 7, and was 0.54 eV off on average (8% of the insulator's calculated gap), mostly too low. That missed our marks, but beat predicting no change between like cases. Against 36 measured valence offsets at insulators, HSE06 was 0.73 eV off on average (36% of their size), mostly too low. That missed our marks, but beat predicting no change between like cases. HSE06's isotropic hyperfine couplings were a median of 22% from 9 measured ones. That missed our marks, but beat predicting no change between like cases. For HfO₂ on GaN(0001), the HSE06 barrier for holes from GaN into amorphous HfO₂, at its (0001) face, is 0.45 eV (75%) over the median of 5 laboratories' measurements, which span 1.1 eV. For HfO₂ on GaN(0001), the HSE06 barrier for holes from GaN into amorphous HfO₂, at its (000-1) face, is 0.71 eV (51%) under one laboratory's measurement."]}, {"quantity": "the level 0/−1 with the passivant, in eV over the valence edge of GaN", "methods_and_checks": ["Plane-wave PAW DFT, with waves that fade out about a cutoff of 510 eV and end at 561, the one k-point (¼, ¼, ¼) and 0.01 eV of Gaussian smearing. The meta-GGA r²SCAN and the screened hybrid HSE06 each relaxed all the atoms, at a fixed lattice. The learned potential PET-MAD proposed the forms. Each defect is in its lowest held charge, and a group such as OH is whole unless a note says otherwise. A layer's band edges are calculated apart, in the same functional on a k-mesh, and lined up by the potential at its inner atoms. They are the bulk material's, and lack a thin layer's confinement, though a monolayer's are those of the lone sheet. A crystal's have r²SCAN's shift from spin–orbit coupling, which nothing else has, and a glass's lie in the tails of its bands. Against 10 measured activation energies of H₂'s reaction with dangling bonds and of the H's loss, with zero-point terms, HSE06 was 0.35 eV off on average (16% of their size). That missed our marks, but beat predicting no change between like cases. The others' mean misses were: HISS 0.36 eV (17%), r²SCAN 0.39 eV (18%). At the Si and Ge of a channel, its barriers counted from H₂ in the gas were on average 0.33 eV too low (21%), and its energies to free an H atom 0.48 eV too high (18%). Some of the measured barriers count from H₂ dissolved in the oxide, which could move that first error by 0.1 eV (6%) either way. Those are all in Si, SiGe, SiC or SiO₂, and no other material's, passivant's or step's energy was checked. r²SCAN's anharmonic X–H stretches were on average 2.6% from 12 measured ones, some of them on free surfaces. That failed our check, as it did no better between like cases than predicting no change. Against 10 measured levels of dangling bonds at Si and SiC under SiO₂, HSE06 was 0.58 eV off on average (28% of the gap). That failed our check, as it did no better between like cases than predicting no change. On Si its +1/0 levels were on average 0.31 eV too low (28%), and its 0/−1 levels 0.13 eV too high (12%). On SiC those of a C adatom over a second-layer C, which may not be the measured centre, were 2.01 eV too high (62%). On the hollow site, which was tried afterwards, its +1/0 level was 0.43 eV too low (13%), and its 0/−1 level 0.92 eV too high (28%). Against 46 measured levels of main-group defects in bulk crystals, placed in the middle of such stacks' channels, HSE06 gave a value for 43, and was 0.13 eV off on average (7% of the gap). That missed our marks, but beat predicting no change between like cases. Against 24 measured levels of transition metals placed likewise, HSE06 was 0.18 eV off on average (13% of the gap). That passed our check. Against 9 measured levels in insulators, which are less surely assigned, HSE06 gave a value for 7, and was 0.54 eV off on average (8% of the insulator's calculated gap), mostly too low. That missed our marks, but beat predicting no change between like cases. Against 36 measured valence offsets at insulators, HSE06 was 0.73 eV off on average (36% of their size), mostly too low. That missed our marks, but beat predicting no change between like cases. HSE06's isotropic hyperfine couplings were a median of 22% from 9 measured ones. That missed our marks, but beat predicting no change between like cases. For HfO₂ on GaN(0001), the HSE06 barrier for holes from GaN into amorphous HfO₂, at its (0001) face, is 0.45 eV (75%) over the median of 5 laboratories' measurements, which span 1.1 eV. For HfO₂ on GaN(0001), the HSE06 barrier for holes from GaN into amorphous HfO₂, at its (000-1) face, is 0.71 eV (51%) under one laboratory's measurement."]}, {"quantity": "the level +4/+3 with the passivant, in eV over the valence edge of GaN", "methods_and_checks": ["Plane-wave PAW DFT, with waves that fade out about a cutoff of 510 eV and end at 561, the one k-point (¼, ¼, ¼) and 0.01 eV of Gaussian smearing. The meta-GGA r²SCAN and the screened hybrid HSE06 each relaxed all the atoms, at a fixed lattice. The learned potential PET-MAD proposed the forms. Each defect is in its lowest held charge, and a group such as OH is whole unless a note says otherwise. A layer's band edges are calculated apart, in the same functional on a k-mesh, and lined up by the potential at its inner atoms. They are the bulk material's, and lack a thin layer's confinement, though a monolayer's are those of the lone sheet. A crystal's have r²SCAN's shift from spin–orbit coupling, which nothing else has, and a glass's lie in the tails of its bands. Against 10 measured activation energies of H₂'s reaction with dangling bonds and of the H's loss, with zero-point terms, HSE06 was 0.35 eV off on average (16% of their size). That missed our marks, but beat predicting no change between like cases. The others' mean misses were: HISS 0.36 eV (17%), r²SCAN 0.39 eV (18%). At the Si and Ge of a channel, its barriers counted from H₂ in the gas were on average 0.33 eV too low (21%), and its energies to free an H atom 0.48 eV too high (18%). Some of the measured barriers count from H₂ dissolved in the oxide, which could move that first error by 0.1 eV (6%) either way. Those are all in Si, SiGe, SiC or SiO₂, and no other material's, passivant's or step's energy was checked. r²SCAN's anharmonic X–H stretches were on average 2.6% from 12 measured ones, some of them on free surfaces. That failed our check, as it did no better between like cases than predicting no change. Against 10 measured levels of dangling bonds at Si and SiC under SiO₂, HSE06 was 0.58 eV off on average (28% of the gap). That failed our check, as it did no better between like cases than predicting no change. On Si its +1/0 levels were on average 0.31 eV too low (28%), and its 0/−1 levels 0.13 eV too high (12%). On SiC those of a C adatom over a second-layer C, which may not be the measured centre, were 2.01 eV too high (62%). On the hollow site, which was tried afterwards, its +1/0 level was 0.43 eV too low (13%), and its 0/−1 level 0.92 eV too high (28%). Against 46 measured levels of main-group defects in bulk crystals, placed in the middle of such stacks' channels, HSE06 gave a value for 43, and was 0.13 eV off on average (7% of the gap). That missed our marks, but beat predicting no change between like cases. Against 24 measured levels of transition metals placed likewise, HSE06 was 0.18 eV off on average (13% of the gap). That passed our check. Against 9 measured levels in insulators, which are less surely assigned, HSE06 gave a value for 7, and was 0.54 eV off on average (8% of the insulator's calculated gap), mostly too low. That missed our marks, but beat predicting no change between like cases. Against 36 measured valence offsets at insulators, HSE06 was 0.73 eV off on average (36% of their size), mostly too low. That missed our marks, but beat predicting no change between like cases. HSE06's isotropic hyperfine couplings were a median of 22% from 9 measured ones. That missed our marks, but beat predicting no change between like cases. For HfO₂ on GaN(0001), the HSE06 barrier for holes from GaN into amorphous HfO₂, at its (0001) face, is 0.45 eV (75%) over the median of 5 laboratories' measurements, which span 1.1 eV. For HfO₂ on GaN(0001), the HSE06 barrier for holes from GaN into amorphous HfO₂, at its (000-1) face, is 0.71 eV (51%) under one laboratory's measurement."]}, {"quantity": "the level +3/+2 with the passivant, in eV over the valence edge of GaN", "methods_and_checks": ["Plane-wave PAW DFT, with waves that fade out about a cutoff of 510 eV and end at 561, the one k-point (¼, ¼, ¼) and 0.01 eV of Gaussian smearing. The meta-GGA r²SCAN and the screened hybrid HSE06 each relaxed all the atoms, at a fixed lattice. The learned potential PET-MAD proposed the forms. Each defect is in its lowest held charge, and a group such as OH is whole unless a note says otherwise. A layer's band edges are calculated apart, in the same functional on a k-mesh, and lined up by the potential at its inner atoms. They are the bulk material's, and lack a thin layer's confinement, though a monolayer's are those of the lone sheet. A crystal's have r²SCAN's shift from spin–orbit coupling, which nothing else has, and a glass's lie in the tails of its bands. Against 10 measured activation energies of H₂'s reaction with dangling bonds and of the H's loss, with zero-point terms, HSE06 was 0.35 eV off on average (16% of their size). That missed our marks, but beat predicting no change between like cases. The others' mean misses were: HISS 0.36 eV (17%), r²SCAN 0.39 eV (18%). At the Si and Ge of a channel, its barriers counted from H₂ in the gas were on average 0.33 eV too low (21%), and its energies to free an H atom 0.48 eV too high (18%). Some of the measured barriers count from H₂ dissolved in the oxide, which could move that first error by 0.1 eV (6%) either way. Those are all in Si, SiGe, SiC or SiO₂, and no other material's, passivant's or step's energy was checked. r²SCAN's anharmonic X–H stretches were on average 2.6% from 12 measured ones, some of them on free surfaces. That failed our check, as it did no better between like cases than predicting no change. Against 10 measured levels of dangling bonds at Si and SiC under SiO₂, HSE06 was 0.58 eV off on average (28% of the gap). That failed our check, as it did no better between like cases than predicting no change. On Si its +1/0 levels were on average 0.31 eV too low (28%), and its 0/−1 levels 0.13 eV too high (12%). On SiC those of a C adatom over a second-layer C, which may not be the measured centre, were 2.01 eV too high (62%). On the hollow site, which was tried afterwards, its +1/0 level was 0.43 eV too low (13%), and its 0/−1 level 0.92 eV too high (28%). Against 46 measured levels of main-group defects in bulk crystals, placed in the middle of such stacks' channels, HSE06 gave a value for 43, and was 0.13 eV off on average (7% of the gap). That missed our marks, but beat predicting no change between like cases. Against 24 measured levels of transition metals placed likewise, HSE06 was 0.18 eV off on average (13% of the gap). That passed our check. Against 9 measured levels in insulators, which are less surely assigned, HSE06 gave a value for 7, and was 0.54 eV off on average (8% of the insulator's calculated gap), mostly too low. That missed our marks, but beat predicting no change between like cases. Against 36 measured valence offsets at insulators, HSE06 was 0.73 eV off on average (36% of their size), mostly too low. That missed our marks, but beat predicting no change between like cases. HSE06's isotropic hyperfine couplings were a median of 22% from 9 measured ones. That missed our marks, but beat predicting no change between like cases. For HfO₂ on GaN(0001), the HSE06 barrier for holes from GaN into amorphous HfO₂, at its (0001) face, is 0.45 eV (75%) over the median of 5 laboratories' measurements, which span 1.1 eV. For HfO₂ on GaN(0001), the HSE06 barrier for holes from GaN into amorphous HfO₂, at its (000-1) face, is 0.71 eV (51%) under one laboratory's measurement."]}, {"quantity": "the level +2/+1 with the passivant, in eV over the valence edge of GaN", "methods_and_checks": ["Plane-wave PAW DFT, with waves that fade out about a cutoff of 510 eV and end at 561, the one k-point (¼, ¼, ¼) and 0.01 eV of Gaussian smearing. The meta-GGA r²SCAN and the screened hybrid HSE06 each relaxed all the atoms, at a fixed lattice. The learned potential PET-MAD proposed the forms. Each defect is in its lowest held charge, and a group such as OH is whole unless a note says otherwise. A layer's band edges are calculated apart, in the same functional on a k-mesh, and lined up by the potential at its inner atoms. They are the bulk material's, and lack a thin layer's confinement, though a monolayer's are those of the lone sheet. A crystal's have r²SCAN's shift from spin–orbit coupling, which nothing else has, and a glass's lie in the tails of its bands. Against 10 measured activation energies of H₂'s reaction with dangling bonds and of the H's loss, with zero-point terms, HSE06 was 0.35 eV off on average (16% of their size). That missed our marks, but beat predicting no change between like cases. The others' mean misses were: HISS 0.36 eV (17%), r²SCAN 0.39 eV (18%). At the Si and Ge of a channel, its barriers counted from H₂ in the gas were on average 0.33 eV too low (21%), and its energies to free an H atom 0.48 eV too high (18%). Some of the measured barriers count from H₂ dissolved in the oxide, which could move that first error by 0.1 eV (6%) either way. Those are all in Si, SiGe, SiC or SiO₂, and no other material's, passivant's or step's energy was checked. r²SCAN's anharmonic X–H stretches were on average 2.6% from 12 measured ones, some of them on free surfaces. That failed our check, as it did no better between like cases than predicting no change. Against 10 measured levels of dangling bonds at Si and SiC under SiO₂, HSE06 was 0.58 eV off on average (28% of the gap). That failed our check, as it did no better between like cases than predicting no change. On Si its +1/0 levels were on average 0.31 eV too low (28%), and its 0/−1 levels 0.13 eV too high (12%). On SiC those of a C adatom over a second-layer C, which may not be the measured centre, were 2.01 eV too high (62%). On the hollow site, which was tried afterwards, its +1/0 level was 0.43 eV too low (13%), and its 0/−1 level 0.92 eV too high (28%). Against 46 measured levels of main-group defects in bulk crystals, placed in the middle of such stacks' channels, HSE06 gave a value for 43, and was 0.13 eV off on average (7% of the gap). That missed our marks, but beat predicting no change between like cases. Against 24 measured levels of transition metals placed likewise, HSE06 was 0.18 eV off on average (13% of the gap). That passed our check. Against 9 measured levels in insulators, which are less surely assigned, HSE06 gave a value for 7, and was 0.54 eV off on average (8% of the insulator's calculated gap), mostly too low. That missed our marks, but beat predicting no change between like cases. Against 36 measured valence offsets at insulators, HSE06 was 0.73 eV off on average (36% of their size), mostly too low. That missed our marks, but beat predicting no change between like cases. HSE06's isotropic hyperfine couplings were a median of 22% from 9 measured ones. That missed our marks, but beat predicting no change between like cases. For HfO₂ on GaN(0001), the HSE06 barrier for holes from GaN into amorphous HfO₂, at its (0001) face, is 0.45 eV (75%) over the median of 5 laboratories' measurements, which span 1.1 eV. For HfO₂ on GaN(0001), the HSE06 barrier for holes from GaN into amorphous HfO₂, at its (000-1) face, is 0.71 eV (51%) under one laboratory's measurement."]}, {"quantity": "the level −1/−2 with the passivant, in eV over the valence edge of GaN", "methods_and_checks": ["Plane-wave PAW DFT, with waves that fade out about a cutoff of 510 eV and end at 561, the one k-point (¼, ¼, ¼) and 0.01 eV of Gaussian smearing. The meta-GGA r²SCAN and the screened hybrid HSE06 each relaxed all the atoms, at a fixed lattice. The learned potential PET-MAD proposed the forms. Each defect is in its lowest held charge, and a group such as OH is whole unless a note says otherwise. A layer's band edges are calculated apart, in the same functional on a k-mesh, and lined up by the potential at its inner atoms. They are the bulk material's, and lack a thin layer's confinement, though a monolayer's are those of the lone sheet. A crystal's have r²SCAN's shift from spin–orbit coupling, which nothing else has, and a glass's lie in the tails of its bands. Against 10 measured activation energies of H₂'s reaction with dangling bonds and of the H's loss, with zero-point terms, HSE06 was 0.35 eV off on average (16% of their size). That missed our marks, but beat predicting no change between like cases. The others' mean misses were: HISS 0.36 eV (17%), r²SCAN 0.39 eV (18%). At the Si and Ge of a channel, its barriers counted from H₂ in the gas were on average 0.33 eV too low (21%), and its energies to free an H atom 0.48 eV too high (18%). Some of the measured barriers count from H₂ dissolved in the oxide, which could move that first error by 0.1 eV (6%) either way. Those are all in Si, SiGe, SiC or SiO₂, and no other material's, passivant's or step's energy was checked. r²SCAN's anharmonic X–H stretches were on average 2.6% from 12 measured ones, some of them on free surfaces. That failed our check, as it did no better between like cases than predicting no change. Against 10 measured levels of dangling bonds at Si and SiC under SiO₂, HSE06 was 0.58 eV off on average (28% of the gap). That failed our check, as it did no better between like cases than predicting no change. On Si its +1/0 levels were on average 0.31 eV too low (28%), and its 0/−1 levels 0.13 eV too high (12%). On SiC those of a C adatom over a second-layer C, which may not be the measured centre, were 2.01 eV too high (62%). On the hollow site, which was tried afterwards, its +1/0 level was 0.43 eV too low (13%), and its 0/−1 level 0.92 eV too high (28%). Against 46 measured levels of main-group defects in bulk crystals, placed in the middle of such stacks' channels, HSE06 gave a value for 43, and was 0.13 eV off on average (7% of the gap). That missed our marks, but beat predicting no change between like cases. Against 24 measured levels of transition metals placed likewise, HSE06 was 0.18 eV off on average (13% of the gap). That passed our check. Against 9 measured levels in insulators, which are less surely assigned, HSE06 gave a value for 7, and was 0.54 eV off on average (8% of the insulator's calculated gap), mostly too low. That missed our marks, but beat predicting no change between like cases. Against 36 measured valence offsets at insulators, HSE06 was 0.73 eV off on average (36% of their size), mostly too low. That missed our marks, but beat predicting no change between like cases. HSE06's isotropic hyperfine couplings were a median of 22% from 9 measured ones. That missed our marks, but beat predicting no change between like cases. For HfO₂ on GaN(0001), the HSE06 barrier for holes from GaN into amorphous HfO₂, at its (0001) face, is 0.45 eV (75%) over the median of 5 laboratories' measurements, which span 1.1 eV. For HfO₂ on GaN(0001), the HSE06 barrier for holes from GaN into amorphous HfO₂, at its (000-1) face, is 0.71 eV (51%) under one laboratory's measurement."]}, {"quantity": "the level +2/0 with the passivant, in eV over the valence edge of GaN", "methods_and_checks": ["Plane-wave PAW DFT, with waves that fade out about a cutoff of 510 eV and end at 561, the one k-point (¼, ¼, ¼) and 0.01 eV of Gaussian smearing. The meta-GGA r²SCAN and the screened hybrid HSE06 each relaxed all the atoms, at a fixed lattice. The learned potential PET-MAD proposed the forms. Each defect is in its lowest held charge, and a group such as OH is whole unless a note says otherwise. A layer's band edges are calculated apart, in the same functional on a k-mesh, and lined up by the potential at its inner atoms. They are the bulk material's, and lack a thin layer's confinement, though a monolayer's are those of the lone sheet. A crystal's have r²SCAN's shift from spin–orbit coupling, which nothing else has, and a glass's lie in the tails of its bands. Against 10 measured activation energies of H₂'s reaction with dangling bonds and of the H's loss, with zero-point terms, HSE06 was 0.35 eV off on average (16% of their size). That missed our marks, but beat predicting no change between like cases. The others' mean misses were: HISS 0.36 eV (17%), r²SCAN 0.39 eV (18%). At the Si and Ge of a channel, its barriers counted from H₂ in the gas were on average 0.33 eV too low (21%), and its energies to free an H atom 0.48 eV too high (18%). Some of the measured barriers count from H₂ dissolved in the oxide, which could move that first error by 0.1 eV (6%) either way. Those are all in Si, SiGe, SiC or SiO₂, and no other material's, passivant's or step's energy was checked. r²SCAN's anharmonic X–H stretches were on average 2.6% from 12 measured ones, some of them on free surfaces. That failed our check, as it did no better between like cases than predicting no change. Against 10 measured levels of dangling bonds at Si and SiC under SiO₂, HSE06 was 0.58 eV off on average (28% of the gap). That failed our check, as it did no better between like cases than predicting no change. On Si its +1/0 levels were on average 0.31 eV too low (28%), and its 0/−1 levels 0.13 eV too high (12%). On SiC those of a C adatom over a second-layer C, which may not be the measured centre, were 2.01 eV too high (62%). On the hollow site, which was tried afterwards, its +1/0 level was 0.43 eV too low (13%), and its 0/−1 level 0.92 eV too high (28%). Against 46 measured levels of main-group defects in bulk crystals, placed in the middle of such stacks' channels, HSE06 gave a value for 43, and was 0.13 eV off on average (7% of the gap). That missed our marks, but beat predicting no change between like cases. Against 24 measured levels of transition metals placed likewise, HSE06 was 0.18 eV off on average (13% of the gap). That passed our check. Against 9 measured levels in insulators, which are less surely assigned, HSE06 gave a value for 7, and was 0.54 eV off on average (8% of the insulator's calculated gap), mostly too low. That missed our marks, but beat predicting no change between like cases. Against 36 measured valence offsets at insulators, HSE06 was 0.73 eV off on average (36% of their size), mostly too low. That missed our marks, but beat predicting no change between like cases. HSE06's isotropic hyperfine couplings were a median of 22% from 9 measured ones. That missed our marks, but beat predicting no change between like cases. For HfO₂ on GaN(0001), the HSE06 barrier for holes from GaN into amorphous HfO₂, at its (0001) face, is 0.45 eV (75%) over the median of 5 laboratories' measurements, which span 1.1 eV. For HfO₂ on GaN(0001), the HSE06 barrier for holes from GaN into amorphous HfO₂, at its (000-1) face, is 0.71 eV (51%) under one laboratory's measurement."], "members": [{"member": "F", "note": "Bare: In HSE06's charge +3, +2 and +1 a neighbouring O has moved into the vacant site and left its own, which makes another defect. So a level between such a charge and another joins two different defects. Bare: In HSE06 these atoms have left their sites in the clean stack, by up to 1.9 Å: in charge +3, O157 and O162. The energies and levels of such a charge include that rearrangement. Bare: In HSE06's charge +2 and +1 the stack has rebonded well beyond the defect, and an atom over 5 Å away has moved by over 1 Å. Its energy and levels include that rearrangement. With the passivant: In HSE06 these atoms have left their sites in the clean stack, by up to 2.0 Å: in charge +2 and +1, O153; in charge 0, F264. The energies and levels of such a charge include that rearrangement. With the passivant: In HSE06's charge +2 and +1 the stack has rebonded well beyond the defect, and an atom over 5 Å away has moved by over 1 Å. Its energy and levels include that rearrangement.", "HSE06": 2.59, "HISS": 3.03, "TASK": 2.2, "r²SCAN": 1.98}, {"member": "H", "note": "In HSE06's charge +4 the passivant has left the vacancy's neighbours, and bonds only to O235. The stack's own O153 lies within 1.2 Å of the vacant site, so that charge's energies and levels aren't those of an open vacancy. In HSE06's charge +3 the passivant has left the vacancy's neighbours, and bonds only to O157. The stack's own O153 lies within 1.2 Å of the vacant site, so that charge's energies and levels aren't those of an open vacancy. In HSE06's charge +2 the passivant has left the vacancy's neighbours, and bonds only to O157. The stack's own O153 lies within 1.2 Å of the vacant site, so that charge's energies and levels aren't those of an open vacancy. This site's other passivants may count from the higher form, so their energies needn't compare with these. Bare: In HSE06's charge +3, +2 and +1 a neighbouring O has moved into the vacant site and left its own, which makes another defect. So a level between such a charge and another joins two different defects. Bare: In HSE06 these atoms have left their sites in the clean stack, by up to 2.9 Å: in charge +3, O162. The energies and levels of such a charge include that rearrangement. Bare: In HSE06's charge +2 and +1 the stack has rebonded well beyond the defect, and an atom over 5 Å away has moved by over 1 Å. Its energy and levels include that rearrangement. With the passivant: In HSE06 these atoms have left their sites in the clean stack, by up to 3.2 Å: in charge +4, O162; in charge +3, +2 and +1, O153; in charge 0, −1 and −2, H264. The energies and levels of such a charge include that rearrangement. With the passivant: In HSE06's charge +3, +2 and +1 the stack has rebonded well beyond the defect, and an atom over 5 Å away has moved by over 1 Å. Its energy and levels include that rearrangement."}]}]}